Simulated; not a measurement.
{"formula": "MnPd6Zn", "space_group": "P4/mmm", "property": "orbital make-up of the electronic states", "method": {"name": "r²SCAN, with Löwdin's projections of the states", "program": "our DFT code", "known_error": "In our tests on 61 crystals, our DFT code and VASP agreed within 0.05 eV on a centre and 1 point on a share nine times in ten, but another choice of orbitals often changes a share by 10 to 60% of itself, and typically moves a centre by 0.1 eV, or by 0.3 for an early metal's d and 0.7 for a metal's p."}, "notes": ["Our DFT code projects the states on free atoms' orbitals, made orthogonal by Löwdin's method, and our own script averages over energy, so counts and shares are approximate.", "A shell's centre is the mean energy of the middle 80% of its filled states, over all its element's atoms, and its marks are the means around their 10% and 90% points. Its count includes its share of the bonds, so a formally empty shell has one too.", "In our tests against measurement (in arXiv:1505.05245 and arXiv:2007.11150), r²SCAN put the d states of Zn and Cd 1.6 to 3.2 eV too high.", "Energies are from the Fermi level, and states are counted down to −12 eV, or −17 for Zn 3d. A shell may have gaps between its marks, so its centre is a mean and needn't be a level. Weight in a distant band can pull a mark far out, and the centre too.", "Densities of states are of both spins, and are converged to about 5%, except beside narrow peaks and in dips. Those at the Fermi level are averaged over about 0.1 eV, so beside a steep edge they take in its tail.", "The rest of the states lies in shells that aren't named, such as most elements' outer s, or in no orbital, as between the atoms. Most metals' empty p shells aren't projected on, so their neighbours' counts and shares take in part of that weight.", "The remaining notes are on the crystal's structure and ground state.", "r²SCAN can give a metal moments that are too large, or that the real one lacks, and can choose the wrong order."], "values": {"filled_shells": {"Mn 3d": {"electrons_per_atom": 5.4, "centre_eV": -2.94, "lower_mark_eV": -4.7, "upper_mark_eV": -1.1}, "Pd 4d": {"electrons_per_atom": 9.4, "centre_eV": -2.67, "lower_mark_eV": -4.6, "upper_mark_eV": -0.8}, "Zn 3d": {"electrons_per_atom": 10.0, "centre_eV": -7.0, "lower_mark_eV": -7.1, "upper_mark_eV": -6.4}}, "states_at_the_fermi_level_per_eV_per_atom": 0.88, "mean_states_per_eV_per_atom_in_ranges_from_the_fermi_level": {"−1.5 to 0 eV": 1.4, "−0.3 to 0 eV": 1.03, "0 to 0.3 eV": 0.61, "0 to 1.5 eV": 0.32}, "shares_at_the_fermi_level_percent": {"Pd 4d": 83, "Mn 3d": 3, "the rest": 14}, "states_at_the_fermi_level_per_eV_per_atom_of_its_element": {"Mn 3d": 0.19, "Pd 4d": 0.97, "Zn 3d": 0.009}}, "structure": {"cell": {"a": 3.891, "c": 7.749}, "sites": [["Mn", "1a", 0, 0, 0], ["Pd", "1c", 0.5, 0.5, 0], ["Pd", "1d", 0.5, 0.5, 0.5], ["Pd", "4i", 0, 0.5, 0.2516], ["Zn", "1b", 0, 0, 0.5]], "relaxed_in": "r²SCAN", "starting_structure": "a calculated one from the Alexandria database"}, "ground_state": {"method": "r²SCAN", "program": "our DFT code", "energy_above_hull_meV_per_atom": 24, "magnetic_order": "antiferromagnetic"}, "notes_on_the_results": {"notes": ["Within 1.5 eV of the Fermi level the density of states, per eV and atom and averaged over about 0.1 eV, is highest (2.27) at the lower end of that range. Within 1.5 eV of the Fermi level it is lowest (0.16) at +1.30 eV."]}, "run_times": {"this_property": ["Our DFT code, r²SCAN single point with density of states (16 atoms, 243 k-points, 1,445-point k-mesh for the density of states, spin-polarised): 47 s on 16 vCPUs (AMD EPYC)."]}}